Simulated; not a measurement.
{"formula": "Ce2Zn5Sn", "space_group": "Cmcm", "property": "a calculation that gave no result", "of": {"calculation": "magnetocrystalline anisotropy", "settings": {"functional": "r2SCAN", "self-consistent": false}}, "method": {"name": "magnetocrystalline anisotropy, for the crystal as relaxed in r²SCAN", "program": "dft"}, "notes": ["The remaining notes are on the crystal's structure and ground state.", "r²SCAN leaves the 4f electron of trivalent Ce at the Fermi level, which can make an insulator a metal. A partly filled 4f shell has several states in r²SCAN, and a calculation can end in one that is up to 0.1 eV per atom above the lowest.", "r²SCAN can give a metal moments that are too large, or that the real one lacks, and can choose the wrong order."], "structure": {"cell": {"a": 4.488, "b": 16.499, "c": 9.027}, "sites": [["Ce", "4a", 0, 0, 0], ["Ce", "4c", 0, 0.2063, 0.25], ["Zn", "4c", 0, 0.3952, 0.25], ["Zn", "8f", 0, 0.186, 0.6093], ["Zn", "8f", 0, 0.3421, 0.5145], ["Sn", "4c", 0, 0.5565, 0.25]], "relaxed_in": "r²SCAN", "starting_structure": "a measured one from the Crystallography Open Database"}, "ground_state": {"method": "r²SCAN", "program": "dft", "energy_above_hull_meV_per_atom": 0, "magnetic_order": "ferromagnetic"}, "notes_on_the_results": {"notes": ["The anisotropy is not settled, since the spins' response to spin–orbit coupling could not be solved."]}, "run_times": {"this_calculation": ["r²SCAN single point with force-theorem magnetic anisotropy, stopped by an error (16 atoms, 108 k-points, spin-polarised): 4.0 min on 16 vCPUs (AMD EPYC)."]}}